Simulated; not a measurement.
{"formula": "TaF5", "space_group": "Pnma", "property": "lattice thermal conductivity", "of": {"temperature_K": 600}, "method": {"name": "the phonons' Boltzmann equation with three-phonon, four-phonon and isotope scattering, and wave-like tunnelling between branches, on forces from r²SCAN+rVV10", "program": "The DFT code, phono3py 4.13 and FourPhonon 1.3, with our own scripts for the force constants", "known_error": "In our tests near 300 K, some in PBEsol, crystals that were too anharmonic for this method or had imaginary modes came out at 0.3 to 4 times the measured value."}, "notes": ["An element's sites are numbered in the order in which the structure lists them.", "Wavevectors q are in the reciprocal axes of the conventional cell.", "The values leave out spin–orbit coupling.", "The remaining notes are on the crystal's structure and ground state.", "The gap of a halide in r²SCAN+rVV10 is typically 25 to 35% too narrow, by our tests."], "caution": "Some of these results are doubtful; see the notes after them.", "values": {"conductivity_W_per_m_K": null}, "structure": {"cell": {"a": 13.38, "b": 5.622, "c": 4.806}, "sites": [["Ta", "4c", 0.0943, 0.25, 0.1776], ["F", "4a", 0, 0, 0], ["F", "4c", 0.1461, 0.25, 0.8172], ["F", "4c", 0.493, 0.25, 0.0552], ["F", "8d", 0.1717, 0.0058, 0.308]], "relaxed_in": "r²SCAN+rVV10", "starting_structure": "a guess, made by putting other elements into another crystal's structure, and relaxing or resizing it with learned potentials"}, "ground_state": {"method": "r²SCAN+rVV10", "program": "dft", "energy_above_hull_meV_per_atom": 16, "magnetic_order": "none"}, "notes_on_the_results": {"notes": ["The conductivity isn't settled, since at 600 K the calculated widths of its phonons are on average 40.3% of their frequencies, counting none as over 100%, and we trust this perturbation theory only up to 8%. Without four-phonon scattering, whose calculated rates are unsure once they are so high, the mean width would be 14.3%. The fitted force constants give no imaginary phonon.", "Much of the heat would pass by tunnelling between modes, which this method overestimates in a crystal of weakly bound layers, chains or molecules. The solution itself came to 0.79 W/(m K), as a mean over directions. That and the figures below may be far off, and count as no values. In our tests, crystals that were too anharmonic mostly came out at 0.4 to 0.9 times their measured conductivities, but CuI at 4 times. The force constants were fitted to the forces in 58 randomly displaced supercells, with Born charges found by perturbation theory with r²SCAN.", "By direction, the solution came to 0.72 W/(m K) along a, 0.82 along b and 0.82 along c. The lowest isn't settled, since much of it is tunnelling between modes, which this method overestimates across weakly bound layers or chains. The middle principal value, 0.82, may be too high, since 85% of it is tunnelling between modes, which this method overestimates across weakly bound chains or molecules.", "The heat capacity is 2.58 MJ/(m³ K). In displacements as large as classical thermal motion's, the cubic forces are 24% of the harmonic ones. The strongest bonds set that figure, which says little of a loosely held atom. Over all the modes, most of which carry little heat, the phonons' widths are on average 40.3% of their frequencies, and would be 14.3% without four-phonon scattering. Four-phonon collisions make 60% of the scattering of those that carry the heat.", "Half of the heat is carried by phonons below 44 cm⁻¹, and nine tenths below 539, in a spectrum that reaches 757 and whose widest gap runs from 332 to 472. Half is carried by free paths of over 0.26 nm, in modes that hold 3.7% of the heat capacity. Half is carried by phonons that are faster than 1.3 km/s, and half by those that live longer than 0.19 ps. These medians follow whichever modes still carry the heat, so more scattering can raise them.", "By frequency, in steps of 100 cm⁻¹ from zero, the shares of the heat are 60, 12, 9, 2, 3, 5 and 6%, with 4% above 700. By branch, counted from the lowest at each wavevector, the first 6 carry 9, 9, 12, 9, 10 and 2%, and the other 66 together 49%.", "These are the 8 modes with the largest shares of the heat on this mesh of 243 wavevectors, each with its number of equivalent wavevectors, its frequency, speed and lifetime, and their joint share: branch 5 at q = (1/3, 1/9, 1/9), ×8, 28 cm⁻¹, 2.0 km/s, 1.1 ps, 2.7%; branch 3 at q = (0, 0, 1/9), ×2, 18 cm⁻¹, 2.2 km/s, 1.9 ps, 2.1%; branch 5 at q = (1/3, 0, 0), ×2, 19 cm⁻¹, 2.1 km/s, 1.9 ps, 2.1%; branch 4 at q = (0, 1/9, 0), ×2, 19 cm⁻¹, 2.6 km/s, 1.8 ps, 2.1%; branch 5 at q = (1/3, 1/9, 0), ×4, 25 cm⁻¹, 2.0 km/s, 1.1 ps, 1.7%; branch 2 at q = (0, 1/9, 0), ×2, 10 cm⁻¹, 1.6 km/s, 3.9 ps, 1.7%; branch 4 at q = (0, 1/9, 1/9), ×4, 25 cm⁻¹, 2.2 km/s, 0.88 ps, 1.6%; branch 3 at q = (1/3, 1/9, 1/9), ×8, 20 cm⁻¹, 1.4 km/s, 1.1 ps, 1.4%. The modes nearest Γ also stand for the longer waves that the mesh misses, so their shares, and those of the lowest frequencies, depend on the mesh. The four-phonon rates are sampled at random, so the lifetime and share of a mode that is scattered mostly that way can be far off.", "It would be 32% higher without four-phonon scattering, the same with one isotope of each element, and the same by relaxation times, which treat every collision as resisting the flow. Tunnelling between modes gives 89% of it, or 0.70 W/(m K), which is left out of the shares of the heat above. In grains of 100 nm, whose walls scatter every phonon, it is 0.79 W/(m K), or 100% as much. That includes 0.70 W/(m K) of tunnelling, which was calculated again with the walls' scattering added to the modes' widths. Of the heat in those grains, tunnelling aside, half is carried below 45 cm⁻¹ and nine tenths below 542, and the lowest three branches carry 29%. Tunnelling isn't calculated again for the mean values without four-phonon scattering and with one isotope of each element, but is held at 0.70 W/(m K).", "By the fitted force constants, the lowest optical mode at Γ is 6 cm⁻¹, moving the atoms mostly along c, with 66% of its kinetic energy on Ta and 34% on F (13% on F4); and the lowest mode of the waves that double the cell, at q = (1/2, 0, 0), is 5 cm⁻¹, moving the atoms mostly along c, with 66% of its kinetic energy on Ta and 34% on F (13% on F4). Under 40 cm⁻¹ the fit can be off by tens of cm⁻¹, and can hide a weak instability. A mode can be low because its atoms are heavy, so these shares needn't show which atom is held most loosely.", "At 600 K its phonons are strongly damped. Heat then also shifts their frequencies, which is left out, and can change the value by a third or more.", "In its harmonic spectrum, by frozen waves, a mode at Γ or on the zone's boundary is too soft, beside the calculation's noise, to be sure of its frequency or that it's real.", "The remaining notes are on the crystal's structure and ground state.", "The crystal's relaxation began in space group P2_12_12_1 with 24 atoms in the primitive cell, and ended within 0.03 Å of the higher symmetry of space group Pnma.", "The crystal lies 16 meV per atom above another structure of this formula, a measured one (COD 1528377) in space group C2/m."]}, "run_times": {"this_property": ["Drawing of randomly displaced supercells: 2 s on 4 vCPUs (AMD EPYC).", "r²SCAN+rVV10 single point, 62 runs: from 5 s (72 atoms, 4 k-points) to 41 s (120 atoms, 6 k-points) on 16 vCPUs, summing to 14 min.", "r²SCAN DFPT permittivity and Born charges with their ground state (24 atoms, 24 k-points, further k-points of its own for the field's response): 14 s on 16 vCPUs (Intel Xeon).", "phono3py and FourPhonon, phonon Boltzmann transport with three-phonon scattering and randomly sampled four-phonon processes, after a fit of force constants to given forces (24 atoms, 243 three-phonon q-points): 5.8 min on 16 vCPUs (AMD EPYC).", "Together these used 5.4 vCPU-hours."]}}